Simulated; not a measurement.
{"film": "amorphous In–Ga–Zn oxide (In:Ga:Zn = 1:2:1)", "defect": "one added H", "method": "Plane-wave PAW DFT in VASP 6.6.1, with the potentials In_d, Ga_d_GW, Zn, O and H, at 450 eV, in a periodic amorphous cell of about 72 metal atoms, made self-consistent at the one k-point (¼, ¼, ¼). Each run begins with a rough one in PBEsol, which in a charged cell gives a BRMIX warning, as it starts from neutral atoms. Every run is a single point at a structure that r²SCAN relaxed in our DFT code, in a cell that a learned potential had quenched. A defect's structure is a minimum from a search about one site. It needn't be the lowest there, nor its charge the stable one. The cell has one defect for about 100 O, and a uniform background cancels any charge. Its O are matched to the perfect film's by the least movement, which also names any vacant site, and a distance from the defect is from the nearest of that site and its H. r²SCAN and LAK are meta-GGAs, and HSE06 is a screened hybrid. A shift is a core electron's binding energy, as XPS sees it, less its element's mean in the perfect cell. An initial-state shift has no hole, and is that of the depth of r²SCAN's 1s level, for the metals too. A shift with the hole comes from the cost in total energy of taking an electron from one atom's O 1s, In 3d, Ga 2p or Zn 2p shell and out of the cell, while the valence electrons relax, without spin, and the atoms and the other core electrons are held. That cost less the 1s level's depth is set against its mean over eight O, or two atoms of that metal, drawn at random from the perfect cell, and the difference is added to the initial-state shift. A defect's cell is aligned with the perfect one on the levels of the half of the atoms that lie furthest from the defect. The atoms described are any hydroxyl's O, the nearest metal to any H on metal and, where electrons are trapped, the nearby metal or pair of metals whose spheres gain most s electrons in r²SCAN. Beside an H, those must also match the metals that hold the electrons in our DFT code. If that leaves no O or no metal, the most changed one is added, which is that within 4 Å whose 1s level the defect moves most, up or down. In, Ga and Zn count as bonded to O within 2.65, 2.35 and 2.5 Å, and to H within 2.45, 2.2 and 2.25, and H to O within 1.3.", "film's_making": "The film is modelled by 8 cubic, periodic and stoichiometric cells of 171 atoms, with no surface and no hydrogen of their own. A learned potential cooled each from a melt, at 10 K/ps from 1,900 to 700 K, at no pressure. r²SCAN relaxed the cells to zero pressure, though a cube keeps a shear stress of about 1 GPa, and aged them: it put a vacancy (neutral, and +2) or a proton at each O, or a hydride beside each metal atom, relaxed, undid that and relaxed again, and kept any form that was over 0.04 eV lower with no O–O or metal–metal bond. A wider search can still find lower ones. A sputtered or ALD film isn't made so, and its structure may differ.", "known_errors": "An initial-state shift can have the wrong sign beside a defect: in our first 450 or so defects, r²SCAN's hole added 0.4 to 1.0 eV at a hydroxyl, and took 0.3 to 1.0 eV from a metal with trapped electrons, 0.2 ± 0.1 from a hydride's metal and 0.1 ± 0.2 from an O beside a vacancy. Beside a charged defect that was alone, with no free carriers, the shifts would be roughly 0.2 eV higher for each positive charge and lower for each negative one, which can be 100% of them, and that isn't added. The few drawn atoms leave the zero of the shifts with a hole unsure by about 0.04 eV, or 8% of a shift of 0.5 eV. In five defects' cells, a cutoff of 600 eV or four k-points moved r²SCAN's shifts by at most 0.01 eV, or 2% of their mean size. Between gases, such shifts were within about 5% of those of PySCF with all electrons, though each metal had only two or three gases. No larger cell was tried, and no second code has repeated a film.", "lab_check": "Against hydroxyls' measured O 1s shifts in eight crystalline hydroxides and oxyhydroxides, r²SCAN's were 14% (0.16 eV) off on average, mostly too small, which passes our bar of 25%. LAK's and HSE06's were 12% off. In amorphous InGaZnO₄, ZnGa₂O₄ and ZnAl₂O₄, seven separations of O 1s from a metal's line, less the same in that metal's own oxide, were 92% (0.23 eV) off in r²SCAN, which misses that bar, though the sources themselves scatter by 0.1 to 0.3 eV. The shifts of metal–metal bonds in GaSe and InSe had the right sign and were 33% too small, but are too few for a test. No shift at a vacancy or a hydride was checked.", "series": "XPS shifts: added H atoms in amorphous In–Ga–Zn oxide (In:Ga:Zn = 1:2:1)", "cell": {"name": "cell 6, site 161", "atoms_with_no_defect": "In18 Ga36 Zn18 O99", "side_Å": 13.02, "film's_density_g/cm³": 5.66}, "charge": "+1", "hydrogen_is": "a hydroxyl", "atoms_within_4_Å_of_the_defect_or_described_below,_by_their_numbers_in_this_cell,_xyz_in_Å": "H 171: 0.00 0.00 0.00; O 161: 0.05 0.79 0.57; O 162: -0.27 -1.22 -1.72; Ga 32: -1.32 1.97 0.03; Zn 59: 0.13 0.38 2.52; O 72: 2.49 -0.74 -0.60; Ga 20: 1.48 -0.82 -2.15; O 102: -2.01 1.22 -1.61; O 94: 1.03 0.85 -2.85; Ga 49: -1.32 -2.70 -1.41; In 15: 3.25 0.96 0.30; O 142: 1.35 -1.04 2.97; Zn 62: -3.32 0.04 -0.87; O 74: -3.03 1.40 0.85; O 96: -0.30 3.24 -1.20; In 1: -1.08 0.35 -3.32; O 85: -1.61 -0.29 3.11; Ga 37: 1.19 2.55 -2.13; O 99: -2.95 -1.86 -1.35; O 80: 2.62 2.54 -0.89; O 78: -1.43 3.50 1.16; O 87: -1.09 -3.83 0.01", "atoms": [{"line": "O 1s of atom 161", "is": "a hydroxyl's O", "neighbours_(and_how_many_O_each_metal_has)": "Ga at 1.89 Å (5 O), Zn at 2.00 Å (4 O); H at 0.976 Å", "from_the_defect_Å": 0.98, "in_the_perfect_film": "Ga at 1.85 Å (5 O), Zn at 1.94 Å (4 O), In at 2.27 Å (5 O)", "moved_from_there_Å": 0.59, "initial-state_shift_in_r²SCAN_eV": 1.18, "of_which_the_change_from_the_perfect_film_eV": 1.39, "shift_with_the_hole_eV": {"r²SCAN": 1.98, "LAK": 2.11, "HSE06": 2.02}}, {"line": "In 3d of atom 15", "is": "the most changed metal within 4 Å", "neighbours": "O at 2.06, 2.08, 2.10 and 2.10 Å; nearest metal Ga at 3.19 Å", "from_the_defect_Å": 3.4, "in_the_perfect_film": "O at 2.07, 2.08, 2.10, 2.27 and 2.39 Å; nearest metal Ga at 3.23 Å", "moved_from_there_Å": 0.53, "initial-state_shift_in_r²SCAN_eV": 0.96, "of_which_the_change_from_the_perfect_film_eV": 0.31, "shift_with_the_hole_eV": {"r²SCAN": 1.0, "LAK": 0.99, "HSE06": 1.05}}], "other_atoms_within_4_Å": {"columns": "the atom (and its neighbours), its distance from the defect in Å, its initial-state shift in r²SCAN, and the change in that from the perfect film, in eV", "rows": ["O 162 (InGa2) 2.12 0.07 0.23", "Ga 32 (5 O) 2.38 0.42 0.15", "Zn 59 (4 O) 2.55 -0.16 0.29", "O 72 (InGaZn) 2.66 0.55 0.30", "Ga 20 (4 O) 2.73 0.09 0.17", "O 102 (InGaZn2) 2.85 0.24 0.11", "O 94 (InGa2) 3.14 0.36 0.08", "Ga 49 (4 O) 3.32 -0.18 0.04", "O 142 (Ga2Zn) 3.42 0.28 0.13", "Zn 62 (4 O) 3.44 0.45 0.13", "O 74 (In2GaZn) 3.45 -0.03 0.09", "O 96 (InGa2Zn) 3.47 0.42 0.14", "In 1 (6 O) 3.51 0.28 0.12", "O 85 (Ga2Zn) 3.51 0.20 0.04", "Ga 37 (4 O) 3.53 0.09 0.09", "O 99 (InGaZn) 3.74 -0.17 0.01", "O 80 (InGa2) 3.76 0.81 0.23", "O 78 (In2Ga2) 3.96 0.28 0.08", "O 87 (Ga2Zn) 3.98 -0.01 -0.01"]}, "initial-state_shifts_in_r²SCAN_of_the_cell's_98_O_other_than_a_hydroxyl's": {"mean_change_from_the_perfect_film_of_the_12_within_4_Å_eV": 0.12, "greatest_eV": {"here": 1.07, "at_the_same_sites_in_the_perfect_film": 1.08}, "number_over_+0.8_eV": {"here": 6, "at_the_same_sites_in_the_perfect_film": 3}}, "rough_addition_to_the_shifts_beside_the_defect_if_it_were_alone,_with_no_background_or_free_carriers,_as_a_point_charge_in_the_film's_calculated_static_permittivity_eV": 0.21, "mean_seconds_for_one_hole_on_16_vCPUs,_with_the_last_two_starting_from_r²SCAN's_orbitals": {"the start in PBEsol": 239, "r²SCAN": 420, "LAK": 438, "HSE06": 2482}, "run_times": ["r²SCAN ground state, with core levels and field gradients, in VASP, 2 runs (171 to 172 atoms): 793 to 1,251 s each on 16 vCPUs (AMD EPYC, Intel Xeon).", "single points with a core hole in r²SCAN, then LAK, then HSE06, in VASP, 2 runs (172 atoms): 2,916 to 4,244 s each on 16 vCPUs (Intel Xeon).", "LAK ground state, with core levels and field gradients, in VASP (172 atoms): 945 s on 16 vCPUs (Intel Xeon).", "HSE06 ground state, with core levels and field gradients, in VASP (172 atoms): 3,311 s on 16 vCPUs (Intel Xeon)."]}